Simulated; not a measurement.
{"formula": "C14H16CdN2O6S", "space_group": "C2/c", "property": "electric field gradients and quadrupole couplings", "method": {"name": "r²SCAN+rVV10", "program": "dft", "known_error": "In our tests on 74 crystals, 83 quadrupole couplings of various elements lay typically 10% from the measured ones, and within 25% four times in five, though small ones can be far off."}, "notes": ["The gradients are for atoms at rest. Vzz is the tensor's principal value of largest size. A coupling is the size of eQVzz/h, for the isotope's tabulated quadrupole moment Q (Stone, IAEA, INDC(NDS)-0833, 2021). A site's number counts its element's sites in the structure's order.", "Our tests had no ²H, and no ¹⁴N in a molecule. Where water or a CH₃, NH₃ or NH₄ group turns, a measured coupling is an average, and can be far smaller.", "The remaining notes are on the crystal's structure and ground state.", "The gap in r²SCAN+rVV10 is typically 20 to 30% too narrow, by our tests."], "caution": "Some of these results are doubtful; see the notes after them.", "structure": {"cell": {"a": 15.131, "b": 14.7, "c": 6.91, "beta": 111.23}, "sites": [["N", "8f", 0.0925, 0.1652, 0.2535], ["H", "8f", 0.0802, 0.1466, 0.7463], ["H", "8f", 0.0991, 0.4178, 0.1344], ["H", "8f", 0.0893, 0.4708, 0.3219], ["H", "8f", 0.1919, 0.2844, 0.0842], ["H", "8f", 0.1992, 0.2555, 0.7309], ["H", "8f", 0.2161, 0.3027, 0.3485], ["H", "8f", 0.2002, 0.4126, 0.7534], ["H", "8f", 0.2221, 0.0613, 0.7514], ["Cd", "4e", 0, 0.2931, 0.25], ["C", "8f", 0.0447, 0.0828, 0.7491], ["C", "8f", 0.0479, 0.0851, 0.2512], ["C", "8f", 0.0926, 0.0006, 0.25], ["C", "8f", 0.1798, 0.1653, 0.2484], ["C", "8f", 0.1855, 0.0023, 0.2511], ["C", "8f", 0.2255, 0.2541, 0.2385], ["C", "8f", 0.2288, 0.0839, 0.2493], ["O", "8f", 0.0326, 0.3007, 0.6133], ["O", "8f", 0.0794, 0.4173, 0.8802], ["O", "8f", 0.1046, 0.4105, 0.2805], ["S", "4e", 0, 0.6418, 0.25]], "relaxed_in": "r²SCAN+rVV10", "starting_structure": "a measured one from the Crystallography Open Database"}, "values": {"sites": {"N": {"Vzz_1e21_V_per_m2": -6.46, "asymmetry": 0.11, "Vzz_axis": "at 58° to its shortest bond (to C)", "isotope": "14N", "quadrupole_coupling_size_MHz": 3.19, "highest_NQR_line_MHz": 2.48}, "H1": {"Vzz_1e21_V_per_m2": 2.82, "asymmetry": 0.06, "isotope": "2H", "quadrupole_coupling_size_MHz": 0.195, "highest_NQR_line_MHz": 0.149}, "H2": {"Vzz_1e21_V_per_m2": 3.1, "asymmetry": 0.12, "isotope": "2H", "quadrupole_coupling_size_MHz": 0.214, "highest_NQR_line_MHz": 0.168}, "H3": {"Vzz_1e21_V_per_m2": 3.3, "asymmetry": 0.11, "isotope": "2H", "quadrupole_coupling_size_MHz": 0.228, "highest_NQR_line_MHz": 0.177}, "H4": {"Vzz_1e21_V_per_m2": 2.71, "asymmetry": 0.03, "isotope": "2H", "quadrupole_coupling_size_MHz": 0.188, "highest_NQR_line_MHz": 0.142}, "H5": {"Vzz_1e21_V_per_m2": 2.7, "asymmetry": 0.04, "isotope": "2H", "quadrupole_coupling_size_MHz": 0.187, "highest_NQR_line_MHz": 0.142}, "H6": {"Vzz_1e21_V_per_m2": 2.75, "asymmetry": 0.05, "isotope": "2H", "quadrupole_coupling_size_MHz": 0.19, "highest_NQR_line_MHz": 0.144}, "H7": {"Vzz_1e21_V_per_m2": 2.75, "asymmetry": 0.08, "isotope": "2H", "quadrupole_coupling_size_MHz": 0.19, "highest_NQR_line_MHz": 0.146}, "H8": {"Vzz_1e21_V_per_m2": 2.82, "asymmetry": 0.04, "isotope": "2H", "quadrupole_coupling_size_MHz": 0.195, "highest_NQR_line_MHz": 0.149}, "Cd": {"Vzz_1e21_V_per_m2": -9.86, "asymmetry": 0.9}, "C1": {"Vzz_1e21_V_per_m2": 2.94, "asymmetry": 0.39}, "C2": {"Vzz_1e21_V_per_m2": 2.07, "asymmetry": 0.99}, "C3": {"Vzz_1e21_V_per_m2": 2.75, "asymmetry": 0.18}, "C4": {"Vzz_1e21_V_per_m2": 3.34, "asymmetry": 0.64}, "C5": {"Vzz_1e21_V_per_m2": 3.85, "asymmetry": 0.21}, "C6": {"Vzz_1e21_V_per_m2": 0.95, "asymmetry": 0.69}, "C7": {"Vzz_1e21_V_per_m2": 3.05, "asymmetry": 0.25}, "O1": {"Vzz_1e21_V_per_m2": 13.9, "asymmetry": 0.11, "isotope": "17O", "quadrupole_coupling_size_MHz": 8.59, "highest_NQR_line_MHz": 2.57}, "O2": {"Vzz_1e21_V_per_m2": 13.6, "asymmetry": 0.09, "isotope": "17O", "quadrupole_coupling_size_MHz": 8.4, "highest_NQR_line_MHz": 2.52}, "O3": {"Vzz_1e21_V_per_m2": -11.9, "asymmetry": 0.79, "isotope": "17O", "quadrupole_coupling_size_MHz": 7.35, "highest_NQR_line_MHz": 2.01}, "S": {"Vzz_1e21_V_per_m2": -0.8, "asymmetry": 0.69, "isotope": "33S", "quadrupole_coupling_size_MHz": 1.33, "highest_NQR_line_MHz": 0.719}}}, "ground_state": {"method": "r²SCAN+rVV10", "program": "dft", "energy_above_hull_meV_per_atom": 149, "magnetic_order": "none"}, "notes_on_the_results": {"notes": ["Among the atoms of N, Vzz lies along 2 different directions.", "By Löwdin's projections, N's p orbital along the axis of Vzz holds 1.58 electrons, and the two across it 1.21 each on average. These counts move charge from anions to cations, so they compare only between sites with like neighbours, and to about 0.03 electron. In our tests such counts followed large changes of a gradient, but not always those of about 10%.", "Where the asymmetry is near 1, Vzz's sign and axis say little."]}, "run_times": {"this_property": ["r²SCAN+rVV10 single point with electric field gradients (80 atoms, 75 k-points): 33 s on 16 vCPUs (AMD EPYC).", "r²SCAN+rVV10 single point (80 atoms, 75 k-points): 56 s on 16 vCPUs (AMD EPYC).", "Together these used 24 vCPU-minutes."]}}